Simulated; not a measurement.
{"formula": "BaSr7MnFe7O24", "space_group": "R3m", "property": "orbital make-up of the electronic states", "method": {"name": "r²SCAN+U (U = 1.7 eV on Mn and 2.5 eV on Fe), with Löwdin's projections of the states", "program": "our DFT code", "known_error": "In our tests on eleven compounds of Cr to Ni, VASP's U, which acts on other orbitals than our DFT code's, gave the d states 1 to 9 points more of the valence edge, in one made the lowest empty state another band's, and moved the d states' centre up by up to 0.4 eV and the anion's p down by up to 0.6 in the five where those were compared, while another choice of orbitals often changes a share by 10 to 60% of itself."}, "notes": ["Our DFT code projects the states on free atoms' orbitals, made orthogonal by Löwdin's method, and our own script averages over energy, so counts and shares are approximate.", "A shell's centre is the mean energy of the middle 80% of its filled states, over all its element's atoms, and its marks are the means around their 10% and 90% points. Its count includes its share of the bonds, so a formally empty shell has one too.", "What a shell has below the lowest energy that is counted, as in the 2s bands of N, O and F, is left out, so its count can be short.", "Energies are from the Fermi level, and states are counted down to −12 eV, or −17 for Ba 5p. A shell may have gaps between its marks, so its centre is a mean and needn't be a level. Weight in a distant band can pull a mark far out, and the centre too.", "The U lowers the filled states of the shell that it acts on and raises the empty ones, so these figures depend on its size.", "Densities of states are of both spins, and are converged to about 5%, except beside narrow peaks and in dips. Those at the Fermi level are averaged over about 0.1 eV, so beside a steep edge they take in its tail.", "The rest of the states lies in shells that aren't named, such as most elements' outer s, or in no orbital, as between the atoms. Most metals' empty p shells aren't projected on, so their neighbours' counts and shares take in part of that weight.", "The empty d shells of Ba and Sr are projected on for the shares, and not for the counts.", "The d shells of Ba and Sr are wide enough to take in part of the neighbours' states, so their weight at the Fermi level can be too high.", "These states are calculated without spin–orbit coupling, which would split Ba 5p.", "The remaining notes are on the crystal's structure and ground state.", "r²SCAN+U can choose the wrong magnetic order, or give one to a crystal that really has none."], "caution": "The crystal's structure or ground state is in some doubt; see the notes after the results.", "structure": {"cell": {"a": 10.92, "c": 13.374}, "sites": [["Ba", "3a", 0, 0, 0.0001], ["Sr", "3a", 0, 0, 0.4991], ["Sr", "9b", 0.1663, 0.8337, 0.3329], ["Sr", "9b", 0.167, 0.833, 0.8333], ["Mn", "3a", 0, 0, 0.2508], ["Fe", "3a", 0, 0, 0.7486], ["Fe", "9b", 0.1658, 0.8342, 0.5827], ["Fe", "9b", 0.1674, 0.8326, 0.0835], ["O", "9b", 0.0843, 0.9157, 0.1695], ["O", "9b", 0.0829, 0.9171, 0.6657], ["O", "9b", 0.2487, 0.7513, 0.4972], ["O", "9b", 0.2507, 0.7493, 1.0001], ["O", "18c", 0.0016, 0.2497, 0.5005], ["O", "18c", 0.0803, 0.4119, 0.6657]], "relaxed_in": "r²SCAN+U (U = 1.7 eV on Mn and 2.5 eV on Fe)", "starting_structure": "a calculated one from the Materials Project"}, "values": {"filled_shells": {"Ba 5p": {"electrons_per_atom": 5.9, "centre_eV": -10.11, "lower_mark_eV": -10.2, "upper_mark_eV": -7.4}, "Mn 3d": {"electrons_per_atom": 4.8, "centre_eV": -3.9, "lower_mark_eV": -5.3, "upper_mark_eV": -1.0}, "Fe 3d": {"electrons_per_atom": 5.6, "centre_eV": -5.96, "lower_mark_eV": -7.3, "upper_mark_eV": -2.3}, "O 2p": {"electrons_per_atom": 5.1, "centre_eV": -2.45, "lower_mark_eV": -5.4, "upper_mark_eV": -0.7}}, "states_at_the_fermi_level_per_eV_per_atom": 0.14, "mean_states_per_eV_per_atom_in_ranges_from_the_fermi_level": {"−1.5 to 0 eV": 0.78, "−0.3 to 0 eV": 0.28, "0 to 0.3 eV": 0.1, "0 to 1.5 eV": 0.12}, "shares_at_the_fermi_level_percent": {"O 2p": 83, "Fe 3d": 12, "Mn 3d": 1, "Sr 4d": 1, "the rest": 3}, "states_at_the_fermi_level_per_eV_per_atom_of_its_element": {"Ba 5d": 0.004, "Sr 4d": 0.004, "Mn 3d": 0.056, "Fe 3d": 0.096, "O 2p": 0.19}}, "ground_state": {"method": "r²SCAN+U", "program": "our DFT code", "energy_above_hull_meV_per_atom": 16, "magnetic_order": "ferromagnetic"}, "notes_on_the_results": {"notes": ["Within 1.5 eV of the Fermi level the density of states, per eV and atom and averaged over about 0.1 eV, is highest (1.23) at −1.25 eV. It stays above half of that from −2.63 to −0.53 eV, which reaches beyond those 1.5 eV. Within 1.5 eV of the Fermi level it is lowest (0.071) at +0.60 eV.", "The remaining notes are on the crystal's structure and ground state.", "The electrons with a U may settle in several states, and this is the lowest that a search found in this cell.", "The crystal comes out as a metal with its U, which suits insulators: a U favours moments, and an order of charges or orbitals that would open a gap can be missed."]}, "run_times": {"this_property": ["Our DFT code, r²SCAN+U single point with density of states, 2 runs (40 atoms, 5×5×5 k-mesh, 9×9×9 k-mesh for the density of states, spin-polarised): 6.0 to 7.6 min each on 16 vCPUs (AMD EPYC).", "Of these, the runs added for the analysis of the shells (methods run: r²SCAN+U) used 2.0 vCPU-hours.", "Of these, the runs added for the analysis of the Fermi level (methods run: r²SCAN+U) used 97 vCPU-minutes.", "A calculation may also rest on runs that weren't added for it."]}}